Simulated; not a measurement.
{"formula": "SnS2", "space_group": "Fd-3m", "property": "thermal expansion", "method": {"name": "the quasi-harmonic approximation to first order (Grüneisen's relation), by finite displacements in r²SCAN", "program": "Our DFT code for the forces and stresses, with our own scripts for the phonons and their sums", "known_error": "In our test of r²SCAN on 31 insulators without moments, mostly simple and all bonded in three dimensions, the mean coefficient near 300 K was typically 9% from the measured one, and nine in ten were within 20%."}, "notes": ["The phonons are frozen waves at one special wavevector, in a supercell of 24 atoms, with the crystal pulled and pushed by up to 0.8%.", "The modes and the stiffness are kept as at 0 K, so above 300 K a real crystal's coefficient usually rises further than these do.", "The full quasi-harmonic approximation, which lets the crystal soften as it swells and here, as a simplification, takes each frequency as a straight line in the strain, tends to overshoot in insulators.", "In our test, a finer set of wavevectors typically moved the Grüneisen parameter of a group of modes by under 0.1, but by up to 0.4, and its mean frequency by up to 6%.", "The listed modes are at the volume of 0 K, and their Grüneisen parameters are for pressure from all sides. A single mode's is less sure than a group's, above all at a low frequency.", "Left out are defects, melting and other changes of phase, and any anharmonicity beyond the modes' shift with strain.", "A mean coefficient is over the directions, and at one temperature unless a range is named. The bulk moduli are Reuss's bound. Those at 0 and 300 K are the static lattice's at those temperatures' volumes, so they have only the softening that comes from swelling. The modes are grouped by frequency, and their Grüneisen parameters are weighted by heat capacity. Those, the thermal pressures and any compliances are at the volume of 0 K with zero-point motion, and the mean coefficient is the thermal pressure over three times the modulus there.", "The values leave out spin–orbit coupling.", "The remaining notes are on the crystal's structure and ground state.", "The gap in r²SCAN is typically 20 to 30% too narrow, by our tests."], "structure": {"origin_choice": 2, "cell": {"a": 10.44}, "sites": [["Sn", "16c", 0, 0, 0], ["S", "32e", 0.2469, 0.2469, 0.2469]], "relaxed_in": "r²SCAN", "starting_structure": "a calculated one from the Materials Project"}, "values": {"mean_linear_expansion_at_300_K_1e-6_per_K": 9.2, "mean_linear_expansion_by_temperature_1e-6_per_K": {"100 K": 4.9, "200 K": 8.2, "300 K": 9.2, "400 K": 9.6, "500 K": 9.8, "700 K": 9.9, "1000 K": 10.0, "1300 K": 10.1}, "mean_linear_expansion_from_300_to_1000_K_1e-6_per_K": 9.8, "fully_quasi_harmonic_expansion_at_300_K_1e-6_per_K": 9.4, "mean_gruneisen_parameter_at_300_K": 0.77, "mean_frequency_by_third_of_the_modes_cm-1": {"lowest": 99, "middle": 228, "highest": 298}, "gruneisen_parameter_by_third_of_the_modes": {"lowest": 0.6, "middle": 1.0, "highest": 0.7}, "part_of_mean_expansion_by_third_of_the_modes_1e-6_per_K": {"lowest": 2.7, "middle": 3.9, "highest": 2.6}, "thermal_pressure_at_300_K_MPa_per_K": 1.2, "zero_point_swelling_percent_of_volume": 0.47, "volume_at_300_K_Å3_per_atom": 23.94, "density_at_300_K_g_per_cm3": 4.23, "static_bulk_modulus_GPa": 45, "bulk_modulus_at_0_K_GPa": 44, "bulk_modulus_at_300_K_GPa": 44, "heat_capacity_at_constant_pressure_at_300_K_J_per_K_mol_atoms": 22.8, "specific_heat_at_300_K_J_per_g_K": 0.375, "calculated_wavevectors": [{"at": "L", "modes_as_cm-1_and_gruneisen_parameter": [[40, 0.8], [40, 0.8], [59, -0.8], [82, 0.5], [82, 0.5], [90, 1.3], [98, 0.7], [98, 0.7], [129, 0.7], [129, 0.7], [155, 0.7], [185, 1.21], [185, 1.21], [188, 0.42], [208, 1.24], [219, 1.38], [223, 1.12], [223, 1.12], [237, 0.83], [237, 0.83], [246, 0.94], [246, 0.94], [252, 0.86], [275, 0.92], [275, 0.92], [276, 0.71], [276, 0.71], [286, 0.66], [295, 0.72], [295, 0.72], [301, 0.61], [301, 0.79], [301, 0.79], [317, 0.58], [320, 0.61], [339, 0.75]]}]}, "measured": ["Measured on SnS2 (berndtite, P-3m1): bulk modulus 29 GPa (single crystal, isothermal, linear P-V fit to 5 GPa, static compression).", "Measured on SnS2 (P-3m1): bulk modulus 27.9 GPa.", "Measured on SnS2 (berndtite, P-3m1): density 4.5 g/cm³ (synthetic).", "Measured on SnS2 (P-3m1): heat capacity 70.11 J/(mol K) (298.15 K, evaluated compilation).", "Measured on SnS2 (P-3m1): heat capacity 70.1 J/(mol K) (298.15 K)."], "ground_state": {"method": "r²SCAN", "program": "our DFT code", "energy_above_hull_meV_per_atom": 0, "magnetic_order": "none"}, "repeats": [{"of": "quasi-harmonic phonons", "report": ["Thermal expansion, quasi-harmonic to first order, in VASP with r²SCAN: our DFT code's values, corrected by the difference between the two codes, each about its own structure, at one special wavevector. At 300 K the mean linear coefficient is 9.2 × 10⁻⁶/K. At that temperature the mean Grüneisen parameter is 0.77, and the thermal pressure coefficient 1.22 MPa/K. From 300 to 1000 K the mean linear expansion averages 9.9 × 10⁻⁶/K. The bulk modulus at 300 K is 43.2 GPa. Any modes with a negative Grüneisen parameter cancel 3% of what the rest adds.", "VASP ran the phonons at one special wavevector, not at our DFT code's own set, and its values are our DFT code's, corrected by the difference between the two codes there."], "run_times": {"this_calculation": ["Our DFT code, r²SCAN single point (12 atoms, 5×5×5 k-mesh): 5 s on 4 vCPUs (AMD EPYC).", "Our DFT code, r²SCAN single point, 6 runs (24 atoms, 36 k-points): 12 to 17 s each on 16 vCPUs (AMD EPYC), summing to 84 s."]}}], "notes_on_the_results": {"notes": ["The wavevectors were chosen by the learned potentials PET-OMAD and PET-MAD, which give 5.8 and 8.2 × 10⁻⁶/K for the mean coefficient at 300 K, on structures that the potentials relaxed and DFT didn't. In our tests such a set typically missed a denser one's mean coefficient by 1%, and one time in ten by 4%.", "Modes with a negative Grüneisen parameter cancel 3% of what the rest adds to the mean coefficient.", "In DFT the crystal has no imaginary mode at the wavevectors that were calculated for these numbers, near the volume that zero-point motion gives it. It is stable throughout the zone in the learned potentials PET-OMAD, PET-MAD and PET-OMat, on structures that the potentials relaxed and DFT didn't.", "A separate calculation of its harmonic spectrum, by frozen waves, found no imaginary mode at its own wavevectors."]}, "run_times": {"this_property": ["The learned potential PET-OMAD, relaxation, and quasi-harmonic phonons in supercells (12-atom unit cell): 37 s on 4 vCPUs (Intel Xeon).", "The learned potential PET-MAD, relaxation, and quasi-harmonic phonons in supercells (12-atom unit cell): 47 s on 4 vCPUs (Intel Xeon).", "The learned potential PET-OMat, relaxation, and quasi-harmonic phonons in supercells (12-atom unit cell): 37 s on 4 vCPUs (Intel Xeon).", "Our DFT code, r²SCAN single point, 8 runs (12 atoms, 5×5×5 k-mesh): 7 to 11 s each on 4 vCPUs (AMD EPYC), summing to 74 s.", "Our DFT code, r²SCAN single point, 10 runs (24 atoms, 60 k-points): 14 to 25 s each on 16 vCPUs (AMD EPYC), summing to 3.1 min.", "Together these used 63 vCPU-minutes."]}}